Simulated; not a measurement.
{"stack_from_the_bottom_up": "Mo(110) | Al3V(112)", "subject": "The electrical resistance and the adhesion of a clean, sharp join of two conductors, as at the floor of a via in a chip's wiring.", "series": ["Sharp joins with Mo(110) (what changes is the other conductor, and with it the match of the lattices)", "Sharp joins with Al3V(112) (what changes is the other conductor, and with it the match of the lattices)"], "method": {"structure": "Plane-wave PAW r²SCAN in our DFT code, at 0 K, with a smooth cutoff centred on 450 eV and no spin–orbit coupling. The slab has 115 atoms and 78 Å², with vacuum beyond it and a dipole correction. Its crystals share one plane lattice, at which each bulk was relaxed along the normal. Each lead's outer planes keep that bulk's spacing, and the upper ones move as one block. The rest was relaxed with 10 k-points in the plane and 0.2 eV of Gaussian smearing, with spin. The candidate forms were ranked without spin, and only the lowest few were tried with it.", "search": "The learned potentials PET-MAD-XS and PET-MAD proposed forms, in 360 relaxations and short anneals. Those varied each crystal's translation and twin, and the number of each lead's atoms at its face (by whole formula units), which come from or go to its bulk. 2 of 2 independent searches ended within 0.01 J/m² of PET-MAD's lowest. r²SCAN relaxed 4 forms, and the lowest that kept both leads' crystals whole is given. The faces, their terminations and orientation, and the repeat were chosen, and not searched. The interfaces were kept sharp, so mixing and reaction weren't tried.", "resistance": "Landauer transmission at zero bias between two semi-infinite perfect crystals, from plane-wave PAW DFT in our DFT code, in r²SCAN, PBEsol and LDA, all on one structure. The junction's potential comes from a slab of 230 atoms, with about 15 Å or more of each crystal, k-points that span 57 Å or more, Fermi–Dirac occupations at 300 K and no search for lower electronic states. Each crystal's potential comes from a bulk run of its own. The plane waves fade out smoothly around 450 eV in r²SCAN, 360 eV in PBEsol and 450 eV in LDA. The conductance per area, G, is averaged over the electrons' energies at 300 K, with the atoms at rest, and is summed over 74 inequivalent k-points in r²SCAN, on a fixed mesh of 18×8. With G₁ and G₂ the perfect crystals' ballistic conductances, the specific resistance is 1/G − (1/G₁ + 1/G₂)/2, a formula that takes the arriving electrons' directions to be randomised. G is both spins' sum, as if they mixed freely in the crystals. 1 fΩ m² is 10⁻¹⁵ Ω m².", "adhesion": "The work of adhesion parts two materials. A bare lead is left with a perfect, pure face, for which any atoms come from or go to its bulk. Each half keeps the stack's plane lattice, and was shaken and relaxed by r²SCAN, with no search for reconstructions. The energies are single points with 22 k-points and 0.15 eV of smearing, extrapolated to none, each with a search for lower electronic states, which tries other magnetic orders in r²SCAN only. PBEsol and RPBE use r²SCAN's structures, scaled evenly to their own mean volume of the two leads."}, "checks_and_errors": {"resistance": "This method missed its lab check. On sharp joins of 27 pairs of elemental metals, the main method differed from the resistances measured in cold, mostly sputtered multilayers by a factor of 1.8 on average, with 16 too high, and several off by over threefold. A magnet counted by a quarter of the sum of its two spins' resistances. Without the 4 pairs that mix most in those samples the mean factor was 1.6. Where two pairs' measurements differ by over 75%, it ordered them rightly 83% of the time. Through a layer of h-BN it was many orders of magnitude under the one measurement, whose transferred sheet may not have been in clean contact. We found no usable measurement for a conducting liner, a residue or a compound's join. As a second code, SIESTA with TBtrans repeated 88 of our smaller junctions in PBEsol, on the same structures and by the same formula. Of those, 53 had a liner or residue, and 81 were drawn at random. It gave no result on 2 more. It hadn't finished 2 more. Our DFT code's whole resistance differed from SIESTA's by a median 1.9%, and by at most 17%.", "adhesion": "Works of adhesion missed our lab check, on 12 similar pairs, nearly all with Cu. Clean cells at 0 K differed from the measurements, most of which were made hot, by 99% of their size on average (10 too high).", "our_tests_of_these_stacks": "In 12 stacks, longer leads with refined k-points moved the resistance by under 4%, but by 9% through graphene. In eight, denser k-points moved the work by under 1%. Relaxing 4 Å more of each lead moved the work by up to 3%, and the resistance by up to 4% in six joins and by 5, 9 and 21% through three crystalline films. In 12 joins drawn at random, a search of twice the effort from another seed found a form over 0.01 J/m² lower once, by 0.02 J/m². Another orientation can change both values far more. ", "limits": "A real join is often rough, mixed or contaminated. A small repeat has no widely spaced misfit dislocations, and fixes the crystals' orientation and strain."}, "layers_in_r²SCAN": {"lower Mo": {"crystal": "bcc", "surface_cells": 11, "principal_strains_in_the_plane_percent": [0.7, -0.3], "strain_along_the_normal_percent": -0.1}, "upper Al3V": {"crystal": "D022", "surface_cells": 3, "principal_strains_in_the_plane_percent": [0.3, -0.7], "strain_along_the_normal_percent": 0.0, "least_angle_between_its_closest_rows_and_those_of_the_crystal_below_deg": 18}, "atoms_added_to_the_lower_and_the_upper_lead's_perfect_face": [0, 0]}, "resistance": {"by_method": {"r²SCAN": {"specific_resistance_fOhm_m2": 12.4, "conductance_per_fOhm_m2": 0.05285, "perfect_crystal's_ballistic_conductance_per_fOhm_m2": {"lower Mo": 1.15, "upper Al3V": 0.0818}, "percent_of_channels_reflected": {"lower Mo": 95.4, "upper Al3V": 35.4}, "percent_that_must_reflect_for_want_of_a_channel_at_the_same_wavevector_of_this_cell": {"lower Mo": 93.0, "upper Al3V": 3.0}, "specific_resistance_by_spin_fOhm_m2": {"up": 24.0, "down": 26.0}, "change_in_the_resistance_on_every_other_k_point_percent": -5.5}, "PBEsol": {"specific_resistance_fOhm_m2": 8.87, "conductance_per_fOhm_m2": 0.07185, "perfect_crystal's_ballistic_conductance_per_fOhm_m2": {"lower Mo": 1.19, "upper Al3V": 0.108}, "percent_of_channels_reflected": {"lower Mo": 93.9, "upper Al3V": 33.4}, "percent_that_must_reflect_for_want_of_a_channel_at_the_same_wavevector_of_this_cell": {"lower Mo": 91.0, "upper Al3V": 1.0}, "specific_resistance_by_spin_fOhm_m2": {"up": 18.0, "down": 18.1}, "change_in_the_resistance_on_every_other_k_point_percent": -0.6}, "LDA": {"specific_resistance_fOhm_m2": 8.79, "conductance_per_fOhm_m2": 0.0727, "perfect_crystal's_ballistic_conductance_per_fOhm_m2": {"lower Mo": 1.2, "upper Al3V": 0.11}, "percent_of_channels_reflected": {"lower Mo": 94.0, "upper Al3V": 33.8}, "percent_that_must_reflect_for_want_of_a_channel_at_the_same_wavevector_of_this_cell": {"lower Mo": 91.0, "upper Al3V": 2.0}, "specific_resistance_by_spin_fOhm_m2": {"up": 17.9, "down": 17.8}, "change_in_the_resistance_on_every_other_k_point_percent": -0.4}}, "range_across_methods_as_percent_of_their_mean": 35.8, "what_it_adds_to_a_via_of_10_by_10_nm_in_r²SCAN_ohm": 124, "specific_resistance_if_the_join_scattered_every_electron_at_random_from_r²SCAN's_leads_fOhm_m2": 6.55, "spin": "r²SCAN's resistance is with spin, and with moments of up to 0.4 μB at or near the join. Without spin the same structure has 12.1 fΩ m² (2% less). PBEsol and LDA lost those moments, which may be an artefact of r²SCAN, so the value without spin is the one to compare across methods.", "r²SCAN_without_spin": {"specific_resistance_fOhm_m2": 12.1, "conductance_per_fOhm_m2": 0.05363, "perfect_crystal's_ballistic_conductance_per_fOhm_m2": {"lower Mo": 1.15, "upper Al3V": 0.0818}, "percent_of_channels_reflected": {"lower Mo": 95.3, "upper Al3V": 34.4}, "percent_that_must_reflect_for_want_of_a_channel_at_the_same_wavevector_of_this_cell": {"lower Mo": 93.0, "upper Al3V": 3.0}, "change_in_the_resistance_on_every_other_k_point_percent": -5.7, "doubts": ["Some of these results are doubtful; see the notes after them."], "notes_on_the_results": {"doubts": ["In r²SCAN: a crystal has few channels. "]}}}, "adhesion": {"lower Mo | upper Al3V": {"work_of_adhesion_J_m2": {"r²SCAN": 3.68, "PBEsol": 3.97, "RPBE": 3.22}, "work_functions_of_the_parted_faces_in_r²SCAN_eV": {"lower half": 4.53, "upper half": 4.49}}}, "other_low_forms": [{"r²SCAN_energy_over_the_given_form_J_m2": 0.011, "r²SCAN_specific_resistance_fOhm_m2": 12.3, "spin": "Unlike the given form's, its transmission has no moments.", "doubts": ["Some of these results are doubtful; see the notes after them."], "notes_on_the_results": {"doubts": ["In r²SCAN: a crystal has few channels. ", "In r²SCAN: some or all of the moments that the run started with faded."]}}], "with_copper_for_comparison": {"Cu(111) | Mo(110)": {"specific_resistance_fOhm_m2": {"r²SCAN": 1.46, "PBEsol": 1.39, "LAK": 1.53}, "work_of_adhesion_J_m2": {"r²SCAN": 3.58, "PBEsol": 3.82, "RPBE": 2.85}}, "Cu(111) | Al3V(112)": {"specific_resistance_fOhm_m2": {"r²SCAN": 17.9, "PBEsol": 9.16, "LDA": 9.08}, "work_of_adhesion_J_m2": {"r²SCAN": 2.62, "PBEsol": 2.91, "RPBE": 2.1}, "notes": ["r²SCAN's resistance is with spin, and with moments of up to 1.1 μB at or near the join. Without spin the same structure has 11.5 fΩ m² (36% less), though that slab has about 15 Å of each crystal, k-points that span 57 Å and Fermi–Dirac occupations at 300 K. PBEsol and LDA lost those moments, which may be an artefact of r²SCAN, so the value without spin is the one to compare across methods."]}}, "bonds_and_charges_in_r²SCAN": {"lower Mo | upper Al3V": {"spacing_of_the_two_first_layers_A": 2.32, "their_ranges_of_heights_A": [0.08, 0.2], "pairs_of_the_two_materials": {"Mo-Al": {"shortest_A": 2.56, "within_3.19_A": {"per_nm2": 29.7, "mean_A": 2.81}}, "Mo-V": {"shortest_A": 2.48, "within_3.48_A": {"per_nm2": 14.2, "mean_A": 3.08}}}, "atoms_at_the_interface": {"lower Mo": {"Mo": {"atoms": 11, "mean_hirshfeld_moment_muB": 0.0}}, "upper Al3V": {"Al": {"atoms": 9, "mean_hirshfeld_moment_muB": 0.0}, "V": {"atoms": 3, "mean_hirshfeld_moment_muB": -0.16}}}}, "the leads' deeper relaxed planes": {"lower Mo": {"Mo": {"atoms": 22, "mean_hirshfeld_moment_muB": 0.0}}, "upper Al3V": {"Al": {"atoms": 18, "mean_hirshfeld_moment_muB": 0.0}, "V": {"atoms": 6, "mean_hirshfeld_moment_muB": -0.16}}}}, "notes": ["In r²SCAN, PBEsol and LDA: a crystal has few channels. ", "In PBEsol and LDA: some or all of the moments that the run started with faded.", "The largest moment between the leads is 0.4 μB in r²SCAN, 0.0 μB in PBEsol and 0.0 μB in LDA.", "r²SCAN found moments of up to 2.2 μB in the stack and 2.2 μB in the upper half, counting the slab's far faces.", "PBEsol found moments of up to 1.1 μB in the stack and 1.1 μB in the upper half, counting the slab's far faces.", "RPBE found moments of up to 1.7 μB in the stack and 1.7 μB in the upper half, counting the slab's far faces."], "structure": {"about": "The relaxed slab. Its first 22 atoms and its next 24 are perfect crystal, which the lower and the upper lead continue.", "cell_A": [[5.2604, 0.0, 0.0], [0.0, 14.7362, 0.0], [0.0, 0.0, 34.0]], "atoms_A": [["Mo", 0.478, 2.679, 8.725], ["Mo", 0.956, 5.359, 8.725], ["Mo", 1.435, 8.038, 8.725], ["Mo", 1.913, 10.717, 8.725], ["Mo", 2.391, 13.397, 8.725], ["Mo", 2.869, 1.34, 8.725], ["Mo", 3.348, 4.019, 8.725], ["Mo", 3.826, 6.698, 8.725], ["Mo", 4.304, 9.378, 8.725], ["Mo", 4.782, 12.057, 8.725], ["Mo", 0.0, 0.0, 8.725], ["Mo", 1.913, 3.349, 6.5], ["Mo", 2.391, 6.028, 6.5], ["Mo", 2.869, 8.708, 6.5], ["Mo", 3.348, 11.387, 6.5], ["Mo", 3.826, 14.066, 6.5], ["Mo", 4.304, 2.009, 6.5], ["Mo", 4.782, 4.689, 6.5], ["Mo", 0.0, 7.368, 6.5], ["Mo", 0.478, 10.047, 6.5], ["Mo", 0.956, 12.727, 6.5], ["Mo", 1.435, 0.67, 6.5], ["Al", 1.479, 8.796, 24.421], ["Al", 1.479, 3.884, 24.421], ["Al", 1.479, 13.708, 24.421], ["Al", 0.164, 6.34, 24.421], ["Al", 0.164, 1.428, 24.421], ["Al", 0.164, 11.252, 24.421], ["Al", 2.793, 6.34, 24.421], ["Al", 2.793, 1.428, 24.421], ["Al", 2.793, 11.252, 24.421], ["V", 4.109, 8.796, 24.421], ["V", 4.109, 3.884, 24.421], ["V", 4.109, 13.708, 24.421], ["Al", 4.109, 7.362, 26.649], ["Al", 4.109, 2.45, 26.649], ["Al", 4.109, 12.275, 26.649], ["Al", 2.795, 4.906, 26.649], ["Al", 2.795, -0.006, 26.649], ["Al", 2.795, 9.819, 26.649], ["Al", 0.163, 4.906, 26.649], ["Al", 0.163, -0.006, 26.649], ["Al", 0.163, 9.819, 26.649], ["V", 1.479, 7.362, 26.649], ["V", 1.479, 2.45, 26.649], ["V", 1.479, 12.275, 26.649], ["Mo", 1.435, 0.664, 15.361], ["Mo", 2.026, 3.386, 15.404], ["Mo", 2.353, 6.058, 15.356], ["Mo", 2.871, 8.731, 15.428], ["Mo", 3.373, 11.432, 15.35], ["Mo", 3.787, 14.117, 15.417], ["Mo", 4.356, 1.991, 15.366], ["Mo", 4.775, 4.681, 15.385], ["Mo", 0.024, 7.374, 15.379], ["Mo", 0.507, 9.991, 15.35], ["Mo", 0.858, 12.657, 15.428], ["Mo", 2.874, 1.341, 13.172], ["Mo", 3.359, 4.014, 13.165], ["Mo", 3.814, 6.707, 13.176], ["Mo", 4.309, 9.374, 13.174], ["Mo", 4.778, 12.074, 13.171], ["Mo", 0.012, -0.008, 13.175], ["Mo", 0.489, 2.686, 13.17], ["Mo", 0.953, 5.35, 13.183], ["Mo", 1.439, 8.035, 13.16], ["Mo", 1.912, 10.719, 13.186], ["Mo", 2.391, 13.398, 13.172], ["Mo", 4.309, 2.004, 10.951], ["Mo", 4.781, 4.688, 10.956], ["Mo", 0.0, 7.365, 10.952], ["Mo", 0.478, 10.047, 10.957], ["Mo", 0.959, 12.726, 10.954], ["Mo", 1.435, 0.669, 10.951], ["Mo", 1.915, 3.349, 10.952], ["Mo", 2.39, 6.03, 10.952], ["Mo", 2.869, 8.713, 10.952], ["Mo", 3.35, 11.392, 10.952], ["Mo", 3.824, 14.072, 10.951], ["Al", 4.187, 12.998, 17.711], ["Al", 4.172, 8.162, 17.681], ["Al", 3.956, 3.303, 17.649], ["Al", 2.608, 10.551, 17.643], ["Al", 2.974, 5.741, 17.824], ["Al", 2.782, 0.857, 17.626], ["Al", 0.054, 10.716, 17.783], ["Al", 0.37, 5.732, 17.627], ["Al", 0.121, 0.737, 17.663], ["V", 1.594, 13.085, 17.759], ["V", 1.521, 8.102, 17.69], ["V", 1.306, 3.176, 17.767], ["Al", 1.49, 11.639, 19.963], ["Al", 1.482, 6.721, 19.963], ["Al", 1.452, 1.798, 19.946], ["Al", 0.173, 9.189, 19.954], ["Al", 0.107, 4.298, 19.915], ["Al", 0.18, 14.103, 19.948], ["Al", 2.809, 9.186, 19.938], ["Al", 2.742, 4.261, 19.968], ["Al", 2.817, 14.115, 19.921], ["V", 4.114, 11.639, 19.97], ["V", 4.114, 6.747, 19.976], ["V", 4.089, 1.828, 19.936], ["Al", 4.109, 10.219, 22.196], ["Al", 4.101, 5.302, 22.192], ["Al", 4.11, 0.4, 22.18], ["Al", 2.788, 7.767, 22.187], ["Al", 2.786, 2.847, 22.187], ["Al", 2.791, 12.684, 22.181], ["Al", 0.167, 7.765, 22.188], ["Al", 0.165, 2.86, 22.173], ["Al", 0.17, 12.677, 22.186], ["V", 1.48, 10.222, 22.171], ["V", 1.47, 5.31, 22.176], ["V", 1.48, 0.399, 22.17]]}, "run_times": ["r²SCAN relaxation of a bulk crystal, in our DFT code (1 atoms): 4 s on 8 vCPUs (AMD EPYC).", "r²SCAN relaxation of a bulk crystal, in our DFT code (4 atoms): 16 s on 16 vCPUs (AMD EPYC).", "r²SCAN relaxation of the bulk crystals on their common plane lattice, in our DFT code (4 atoms): 293 s on 16 vCPUs (Intel Xeon).", "search for the stack's forms with the learned potentials PET-MAD-XS and PET-MAD, 2 runs (115 atoms): 400 to 428 s each on 16 vCPUs (AMD EPYC, Intel Xeon).", "r²SCAN relaxation of the stack, in our DFT code, 4 runs (115 atoms): 368 to 914 s each on 16 vCPUs (AMD EPYC, Intel Xeon).", "r²SCAN single point, in our DFT code, 4 runs (115 atoms): 85 to 117 s each on one H100.", "r²SCAN relaxation of the stack, in our DFT code, 2 runs (115 atoms): 28 to 30 s each on one H100.", "r²SCAN relaxation of one of the parted halves, in our DFT code, 3 runs (55 to 60 atoms): 107 to 179 s each on 16 vCPUs (Intel Xeon).", "r²SCAN single point, in our DFT code, 3 runs (55 to 60 atoms): 1,981 to 3,988 s each on 16 vCPUs (Intel Xeon).", "PBEsol relaxation of a bulk crystal, in our DFT code (1 atoms): 6 s on 8 vCPUs (AMD EPYC).", "PBEsol relaxation of a bulk crystal, in our DFT code (4 atoms): 29 s on 16 vCPUs (Intel Xeon 6975P-C).", "PBEsol single point, in our DFT code, 2 runs (55 to 60 atoms): 173 to 466 s each on 16 vCPUs (AMD EPYC, Intel Xeon).", "RPBE relaxation of a bulk crystal, in our DFT code (1 atoms): 6 s on 8 vCPUs (AMD EPYC).", "RPBE relaxation of a bulk crystal, in our DFT code (4 atoms): 21 s on 16 vCPUs (AMD EPYC).", "RPBE single point, in our DFT code, 2 runs (55 to 60 atoms): 137 to 1,538 s each on 16 vCPUs (Intel Xeon).", "PBEsol single point, in our DFT code (115 atoms): 25 s on one H100.", "RPBE single point, in our DFT code (115 atoms): 20 s on one H100.", "r²SCAN transmission in our DFT code, 3 runs (230 atoms): 129 to 366 s each on one H100.", "PBEsol transmission in our DFT code (230 atoms): 377 s on one H100.", "LDA transmission in our DFT code (230 atoms): 354 s on one H100."]}